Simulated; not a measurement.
{"formula": "Sr2Sn3", "space_group": "P4/mbm", "property": "Mössbauer parameters", "of": {"nucleus": "119Sn"}, "method": {"name": "r²SCAN", "program": "dft", "known_error": "In our tests its isomer shifts missed 27 measured ones by 0.12 mm/s on average, and its splittings were typically a quarter off, and too large for tin(II)."}, "notes": ["The parameters are for atoms at rest. Velocities are for the γ ray of 23.87 keV. The splitting has the sign of eQVzz, for the excited level's tabulated quadrupole moment Q of −132 mb (Stone, IAEA, INDC(NDS)-0833, 2021). A site's number counts its element's sites in the structure's order.", "The isomer shift is against CaSnO₃ or SnO₂, from the density at the nucleus by a straight line that is fitted to the measured shifts of 27 sites. How well it ranks similar crystals hasn't been tested.", "Spin–orbit coupling is left out, which can move the gradients at and beside Sn. In our tests it moved some heavy elements' by next to nothing, and Bi's in Bi₂Se₃ by over half."], "structure": {"cell": {"a": 8.087, "c": 4.973}, "sites": [["Sr", "4g", 0.175, 0.675, 0], ["Sn", "2b", 0, 0, 0.5], ["Sn", "4h", 0.3736, 0.8736, 0.5]], "relaxed_in": "r²SCAN", "starting_structure": "a calculated one from the Alexandria database"}, "values": {"sites": {"Sn1": {"isomer_shift_mm_per_s": 2.49, "quadrupole_splitting_mm_per_s": 1.4, "Vzz_1e21_V_per_m2": -16.9, "asymmetry": 0, "Vzz_axis": "along c"}, "Sn2": {"isomer_shift_mm_per_s": 2.19, "quadrupole_splitting_mm_per_s": 1.69, "Vzz_1e21_V_per_m2": -20.0, "asymmetry": 0.35, "Vzz_axis": "along c"}}, "mean_isomer_shift_mm_per_s": 2.29}, "ground_state": {"method": "r²SCAN", "program": "dft", "energy_above_hull_meV_per_atom": 54, "magnetic_order": "none"}, "notes_on_the_results": {"notes": ["By Löwdin's projections, Sn1's valence shell holds 1.52 s and 2.57 p electrons, of which the p orbital along the axis of Vzz holds 1.06 electrons, and the two across it 0.75 each on average; Sn2's valence shell holds 1.38 s and 2.86 p electrons, of which the p orbital along the axis of Vzz holds 1.16 electrons, and the two across it 0.85 each on average. These counts move charge from anions to cations, so they compare only between sites with like neighbours, and to about 0.03 electron. In our tests such counts followed large changes of a gradient, but not always those of about 10%. In a few test crystals an s electron was worth about +3.6 mm/s of shift, and a p electron −0.4."]}, "run_times": {"this_property": ["r²SCAN single point with electric field gradients, 2 runs (10 atoms): 9 s (576 k-points) and 17 s (1,176 k-points) on 16 vCPUs (AMD EPYC).", "r²SCAN single point (10 atoms, 252 k-points): 29 s on 4 vCPUs (AMD EPYC).", "Together these used 8.9 vCPU-minutes."]}}